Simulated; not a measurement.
{"defect": "a vacancy of O", "place": "5.5 Å into the amorphous SiO₂ from interface 1, 4H-SiC(1-100) under SiO₂", "stack": "SiO₂ on 4H-SiC(1-100)", "series": ["the O vacancy in a stack of SiO₂ on 4H-SiC(1-100), by its depth at interface 1, 4H-SiC(1-100) under SiO₂"], "model": "The clean cell has 265 atoms and is 12.3 × 10.1 Å in the plane. It repeats 13 Å of 4H-SiC and 12 Å of amorphous SiO₂, with no vacuum. In the plane the 4H-SiC has r²SCAN's lattice constant (a = 3.078 Å). The film is one small, fully bonded network of about 2.2 g/cm³, which stands in for the glass. Interface 1 has seven Si–O, four C–Si and three C–O bonds to the film. Interface 2 has seven Si–O, five C–Si and two C–O bonds to the film. The cell is one of 48 networks that were annealed by switching bonds under a model of springs, with four H atoms on chosen sorts of site. The learned potential PET-MAD relaxed the lowest, and r²SCAN chose among eight for a low energy, a clean gap, a small field in the channel and a usual density. The cell was aged until 47 anneals and pushes with PET-MAD proposed nothing that r²SCAN put 0.01 eV lower. r²SCAN then relaxed its atoms and its period. A real interface has many local structures, and this is only one.", "method": "Plane-wave PAW DFT in our DFT code, with waves that fade out about a cutoff of 510 eV and end at 561, the one k-point (¼, ¼, ¼) and 0.01 eV of Gaussian smearing. The meta-GGA r²SCAN and the screened hybrid HSE06 each relaxed all the atoms, at a fixed lattice. The learned potential PET-MAD, which knows no charge, relaxed 48 starts near this site and proposed 15 forms. Rough neutral single points, and then the relaxed states' orbitals, suggested which charges could be stable with the Fermi level between about -1.6 and 4.7 eV on HSE06's scale below. No charge past ±4 was tried, nor past ±2 in a cell that differs from the clean one only by an O atom or an added H. r²SCAN relaxed the likeliest forms, and some that were built by rule, with the charge +2, +1 or 0. In each charge that it held, it also relaxed any new form among the lowest two that another learned potential found from those forms and 32 or more distortions. That search had two rounds, whose starts and forms are counted together, repeats included. The second had more and other distortions, and handed up to twice as many forms to r²SCAN. HSE06 relaxed the lowest of them and further starts, with the charge +2, +1 or 0. Each charge's lowest state was then solved again, in every functional, with a free spin and a search for lower electronic states. A charge counts only if it stays at the defect. Its periodic images are removed by this study's own solution of Komsa and Pasquarello's model, with a Gaussian charge and a fitted dipole between layers of calculated permittivity, lined up at the far atoms. As a check, HSE06 relaxed each state again in a cell of twice the area, without that search. A layer's band edges are calculated apart, in the same functional on a k-mesh, and lined up by the potential at its inner atoms. They are the bulk material's, and lack a thin layer's confinement, though a monolayer's are those of the lone sheet. A crystal's have r²SCAN's shift from spin–orbit coupling, which nothing else has, and a glass's lie in the tails of its bands. No energy has vibrations or temperature.", "known_errors": "Against 10 measured levels of dangling bonds at Si and SiC under SiO₂, HSE06 was 0.58 eV off on average (28% of the gap). That failed our check, as it did no better between like cases than predicting no change. On Si its +1/0 levels were on average 0.31 eV too low (28%), and its 0/−1 levels 0.13 eV too high (12%). On SiC those of a C adatom over a second-layer C, which may not be the measured centre, were 2.01 eV too high (62%). On the hollow site, which was tried afterwards, its +1/0 level was 0.43 eV too low (13%), and its 0/−1 level 0.92 eV too high (28%). Against 46 measured levels of main-group defects in bulk crystals, placed in the middle of such stacks' channels, HSE06 gave a value for 43, and was 0.13 eV off on average (7% of the gap). That missed our marks, but beat predicting no change between like cases. Against 24 measured levels of transition metals placed likewise, HSE06 was 0.18 eV off on average (13% of the gap). That passed our check. Against 9 measured levels in insulators, which are less surely assigned, HSE06 gave a value for 7, and was 0.54 eV off on average (8% of the insulator's calculated gap), mostly too low. That missed our marks, but beat predicting no change between like cases. Against 36 measured valence offsets at insulators, HSE06 was 0.73 eV off on average (36% of their size), mostly too low. That missed our marks, but beat predicting no change between like cases. HSE06's isotropic hyperfine couplings were a median of 22% from 9 measured ones. That missed our marks, but beat predicting no change between like cases. A 4×4 k-mesh moved r²SCAN's formation energies of seven defects by up to 0.03 eV (about 1%) in a stack on Si that is 12 Å wide, and a Si vacancy's by 0.18 eV (about 5%) in one of 11 Å. The search for forms had one round unless the method says two, and it can miss a lower one, above all in a glass. After one round, a harder search put some charge over 0.1 eV lower in r²SCAN in 18 of 70 random defects, by 0.55 eV on average (19% of those formation energies) and up to 1.3. After two, a third round did so in 8 of 50 others, by 0.47 eV on average (23% of those formation energies) and up to 1.0. A state with fewer than two unpaired electrons had our DFT code's light search for lower electronic states, and its standard one lowered none of 180 such states. In 139 defects, VASP's r²SCAN levels on the same structures differed by 0.02 eV on average (0.8% of the first layer's HSE06 gap).", "notes": ["The defect may have further levels in its own layer's wider gap, since a charge whose orbital lies in the bands of 4H-SiC can't be kept on it here."], "conventions": "Edges, levels and orbitals count from each functional's own valence edge of 4H-SiC, where that layer comes nearest to the defect. A formation energy has the Fermi level there, and exchanges atoms with O₂ molecules. Atoms keep their numbers in the clean stack. The near atoms' places count from the defect's centre, with z across the layers. Each is at its periodic image nearest that, so a bond may cross the cell's edge. An IAO charge is an atom's charge in our DFT code's intrinsic atomic orbitals. A distortion includes any shift of whole layers against each other, which so small a cell can exaggerate.", "the_site_in_the_clean_stack_in_HSE06": {"atoms": [{"atom": "O260", "bonds_angstrom": ["Si 1.644", "Si 1.645"], "bond_angles_degrees": [126.9], "iao_charge": -0.93}], "distances_between_its_neighbours_angstrom": [2.94]}, "band_edges_eV": {"HSE06": {"4H-SiC": {"valence": 0.0, "conduction": 3.13}, "amorphous SiO₂": {"valence": -2.3, "conduction": 5.18}}, "HISS": {"4H-SiC": {"valence": 0.0, "conduction": 3.67}, "amorphous SiO₂": {"valence": -2.62, "conduction": 5.92}}, "TASK": {"4H-SiC": {"valence": 0.0, "conduction": 2.96}, "amorphous SiO₂": {"valence": -2.1, "conduction": 6.4}}, "r²SCAN": {"4H-SiC": {"valence": 0.0, "conduction": 2.6}, "amorphous SiO₂": {"valence": -1.87, "conduction": 4.49}}, "G₀W₀ from HSE06, in the bulk crystal, on HSE06's scale, with no like correction to the defect's levels": {"known_error": "G₀W₀'s edges aren't shown to be better than the hybrids'. It has no vertex terms or vibrations, its gap of Si is 1.41 eV, or 26% over the 1.12 measured at room temperature, and a start from r²SCAN made seven crystals' gaps 6 to 15% narrower.", "4H-SiC": {"valence": -0.68, "conduction": 3.01}}}, "lowest held charges as the Fermi level rises through the gap of 4H-SiC": {"HSE06": ["+2", "0"], "HISS": ["+2", "0"], "TASK": ["+2", "0"], "r²SCAN": ["+2", "0"]}, "charge_transition_levels": [{"charges": "+2/+1", "eV": {"HSE06": 0.84, "HISS": 1.15, "TASK": 0.44, "r²SCAN": 0.32}, "against 4H-SiC": {"in the gap": ["HSE06", "HISS", "TASK", "r²SCAN"]}, "in_HSE06": {"both_charges_can_be_the_lowest": false, "mass_weighted_distortion_angstrom_root_u": 3.3, "from the edges of 4H-SiC, eV": {"over_valence": 0.84, "under_conduction": 2.29}, "from the edges of amorphous SiO₂, eV": {"over_valence": 3.14, "under_conduction": 4.33}, "at the fixed atoms of charge +2": {"vertical_level_eV": 2.86, "relaxation_energy_eV": 2.02}, "eV in a cell of twice the area": 0.9}}, {"charges": "+2/0", "eV": {"HSE06": 0.54, "HISS": 0.89, "TASK": 0.33, "r²SCAN": 0.09}, "against 4H-SiC": {"in the gap": ["HSE06", "HISS", "TASK", "r²SCAN"]}, "in_HSE06": {"both_charges_can_be_the_lowest": true, "mass_weighted_distortion_angstrom_root_u": 9.2, "note": "The two charges differ in their bonds, so the distortion and any relaxation energy include that rebonding, which may have a barrier.", "from the edges of 4H-SiC, eV": {"over_valence": 0.54, "under_conduction": 2.59}, "from the edges of amorphous SiO₂, eV": {"over_valence": 2.84, "under_conduction": 4.63}, "eV in a cell of twice the area": 0.54}}, {"charges": "+1/0", "eV": {"HSE06": 0.24, "HISS": 0.62, "TASK": 0.22, "r²SCAN": -0.13}, "against 4H-SiC": {"in the gap": ["HSE06", "HISS", "TASK"], "under the valence edge": ["r²SCAN"]}, "in_HSE06": {"both_charges_can_be_the_lowest": false, "mass_weighted_distortion_angstrom_root_u": 7.7, "note": "The two charges differ in their bonds, so the distortion and any relaxation energy include that rebonding, which may have a barrier.", "from the edges of 4H-SiC, eV": {"over_valence": 0.24, "under_conduction": 2.89}, "from the edges of amorphous SiO₂, eV": {"over_valence": 2.54, "under_conduction": 4.93}, "at the fixed atoms of charge +1": {"vertical_level_eV": 3.36, "relaxation_energy_eV": 3.12}, "eV in a cell of twice the area": 0.19}}], "U = E(q+1) + E(q−1) − 2E(q), in eV, by q": {"+1": {"HSE06": -0.6, "HISS": -0.53, "TASK": -0.22, "r²SCAN": -0.45}}, "charge_states": [{"charge": "+2", "formation_energy_eV": {"HSE06": 4.99, "HISS": 4.77, "r²SCAN": 6.03}, "in_HSE06": {"net_spin_moment_mu_B": 0, "atoms": [{"atom": "Si176", "bonds_angstrom": {"O198": 1.561, "O247": 1.571, "O203": 1.583}, "bond_angles_degrees": [112.0, 123.3, 123.5], "iao_charge": 1.91, "iao_charge_in_the_clean_stack": 1.84}, {"atom": "Si189", "bonds_angstrom": {"O202": 1.55, "O216": 1.56, "O239": 1.573}, "bond_angles_degrees": [117.1, 118.9, 123.7], "iao_charge": 1.92, "iao_charge_in_the_clean_stack": 1.86}], "distances_across_the_defect_angstrom": {"Si176–Si189": 4.26}, "largest_move_of_a_host_atom_angstrom": {"within 5 Å": 0.8, "beyond": 0.18}, "localised_orbitals": [{"eV": 2.25, "spin": "both", "filling": 0.0, "share_on_the_near_atoms": 0.81, "largest_shares": {"Si189": 0.28, "Si176": 0.13, "O239": 0.09, "O216": 0.08}}, {"eV": 2.71, "spin": "both", "filling": 0.0, "share_on_the_near_atoms": 0.82, "largest_shares": {"Si176": 0.33, "Si189": 0.13, "O247": 0.09, "O198": 0.07}}, {"eV": 3.11, "spin": "both", "filling": 0.0, "share_on_the_near_atoms": 0.89, "largest_shares": {"Si189": 0.41, "O216": 0.1, "Si176": 0.1, "O239": 0.09}}], "included_correction_for_periodic_images_eV": 0.69, "near_atoms_angstrom": {"O216": [-1.23, -1.62, -0.97], "Si189": [0.12, -2.25, -0.49], "Si176": [-0.34, 1.83, -1.61], "O239": [1.44, -1.68, -1.13], "O198": [1.21, 1.76, -1.83], "O203": [-1.11, 0.77, -2.5], "O199": [0.83, 2.44, 1.2], "O247": [-1.02, 2.64, -0.45], "Si174": [-0.72, 2.92, 1.22], "O255": [-1.73, 1.95, 2.01], "O202": [0.1, -3.3, 0.65], "O201": [-1.83, -0.62, 2.87], "O221": [2.92, 0.87, 2.0], "Si183": [1.94, 2.11, 2.37], "Si177": [-2.56, -1.92, -1.96], "Si175": [-2.67, 0.76, 2.72], "O241": [0.52, -0.72, 3.94]}}, "change of HSE06's formation energy in a cell of twice the area, eV": -0.02, "higher_forms_without_the_electronic_search": {"r²SCAN": [{"eV_higher": 0.04, "net_spin_moment_mu_B": 0, "new_bonds_angstrom": {"Si189–O233": 1.91}}]}}, {"charge": "+1", "formation_energy_eV": {"HSE06": 5.83, "HISS": 5.92, "r²SCAN": 6.35}, "in_HSE06": {"net_spin_moment_mu_B": 1, "atoms": [{"atom": "Si176", "bonds_angstrom": {"O198": 1.56, "O247": 1.569, "O203": 1.58}, "bond_angles_degrees": [112.3, 122.3, 125.4], "iao_charge": 1.9, "iao_charge_in_the_clean_stack": 1.84}, {"atom": "Si189", "bonds_angstrom": {"O216": 1.622, "O202": 1.632, "O239": 1.635}, "bond_angles_degrees": [109.4, 110.8, 113.7], "iao_charge": 1.39, "iao_charge_in_the_clean_stack": 1.86}], "distances_across_the_defect_angstrom": {"Si176–Si189": 3.85}, "largest_move_of_a_host_atom_angstrom": {"within 5 Å": 0.65, "beyond": 0.15}, "hirshfeld_spins": {"Si189": 0.66}, "hyperfine_couplings_MHz": [{"atom": "Si189", "isotope": "Si-29", "isotropic": -1085.2, "principal_values": [-1190.9, -1032.5, -1032.3]}, {"atom": "O216", "isotope": "O-17", "isotropic": -116.8, "principal_values": [-133.6, -109.1, -107.7]}, {"atom": "O239", "isotope": "O-17", "isotropic": -109.8, "principal_values": [-127.7, -101.5, -100.2]}, {"atom": "O202", "isotope": "O-17", "isotropic": -55.1, "principal_values": [-78.8, -43.7, -42.8]}], "localised_orbitals": [{"eV": -0.15, "spin": "up", "filling": 1.0, "share_on_the_near_atoms": 0.95, "largest_shares": {"Si189": 0.6, "O202": 0.1}}, {"eV": 2.79, "spin": "down", "filling": 0.0, "share_on_the_near_atoms": 0.91, "largest_shares": {"Si189": 0.31, "Si176": 0.21, "O216": 0.07, "O247": 0.06}}, {"eV": 3.29, "spin": "up", "filling": 0.0, "share_on_the_near_atoms": 0.86, "largest_shares": {"Si176": 0.41, "O247": 0.13, "O198": 0.09, "O203": 0.08}}, {"eV": 4.02, "spin": "up", "filling": 0.0, "share_on_the_near_atoms": 0.59, "largest_shares": {"Si176": 0.33, "O247": 0.08, "O198": 0.07, "O203": 0.06}}], "included_correction_for_periodic_images_eV": 0.16, "near_atoms_angstrom": {"Si189": [0.15, -1.85, -0.15], "O216": [-1.24, -1.55, -0.93], "Si176": [-0.3, 1.71, -1.53], "O239": [1.43, -1.72, -1.16], "O198": [1.23, 1.68, -1.81], "O247": [-1.01, 2.56, -0.41], "O203": [-1.11, 0.78, -2.51], "O199": [0.85, 2.46, 1.21], "Si174": [-0.71, 2.93, 1.24], "O255": [-1.72, 1.96, 2.06], "O202": [0.05, -3.29, 0.61], "O201": [-1.83, -0.61, 2.9], "Si177": [-2.49, -1.91, -1.9], "O221": [2.94, 0.9, 2.0], "Si183": [1.95, 2.14, 2.37], "Si175": [-2.66, 0.77, 2.73], "O241": [0.52, -0.72, 3.96]}}, "change of HSE06's formation energy in a cell of twice the area, eV": 0.03, "higher_forms_without_the_electronic_search": {"r²SCAN": [{"eV_higher": 0.15, "net_spin_moment_mu_B": 1}, {"eV_higher": 0.34, "net_spin_moment_mu_B": 1, "new_bonds_angstrom": {"Si189–O233": 1.93}}]}}, {"charge": "0", "formation_energy_eV": {"HSE06": 6.07, "HISS": 6.54, "r²SCAN": 6.22}, "in_HSE06": {"net_spin_moment_mu_B": 0, "atoms": [{"atom": "Si176", "bonds_angstrom": {"O198": 1.628, "O203": 1.664, "O247": 1.667, "Si189": 2.564}, "bond_angles_degrees": [93.2, 102.2, 106.7, 108.5, 111.1, 130.4], "iao_charge": 1.4, "iao_charge_in_the_clean_stack": 1.84}, {"atom": "Si189", "bonds_angstrom": {"O216": 1.603, "O239": 1.63, "O202": 1.677, "Si176": 2.564}, "bond_angles_degrees": [89.0, 91.1, 100.4, 104.4, 119.0, 154.7], "iao_charge": 1.4, "iao_charge_in_the_clean_stack": 1.86}], "distances_across_the_defect_angstrom": {"Si176–Si189": 2.56}, "new_bonds_angstrom": {"Si176–Si189": 2.56}, "largest_move_of_a_host_atom_angstrom": {"within 5 Å": 0.24, "beyond": 0.07}, "localised_orbitals": [{"eV": -0.96, "spin": "both", "filling": 1.0, "share_on_the_near_atoms": 0.48, "largest_shares": {"Si189": 0.14, "Si176": 0.14, "O216": 0.06, "O247": 0.04}}], "included_correction_for_periodic_images_eV": 0.0, "near_atoms_angstrom": {"Si189": [0.09, -1.43, -0.37], "Si176": [-0.14, 1.02, -1.1], "O216": [-1.36, -1.72, -1.0], "O247": [-0.88, 2.3, -0.34], "O239": [1.41, -1.62, -1.31], "O198": [1.3, 1.46, -1.72], "O203": [-1.01, 0.63, -2.46], "O202": [0.18, -2.68, 0.74], "O199": [0.92, 2.64, 1.28], "Si174": [-0.65, 3.04, 1.13], "O201": [-1.74, -0.43, 2.87], "O255": [-1.66, 2.21, 2.14], "O221": [3.04, 1.06, 2.0], "Si177": [-2.6, -1.94, -1.98], "Si175": [-2.57, 0.96, 2.72], "Si183": [2.0, 2.26, 2.41], "O241": [0.56, -0.72, 3.99]}}, "change of HSE06's formation energy in a cell of twice the area, eV": -0.02}], "to_add_to_HSE06's_formation_energies_eV": {"with O from amorphous SiO₂ that is in equilibrium with the element Si": -4.29}, "agreement_of_the_functionals": {"formation_energies_of_one_sign": "3 of 3"}, "run_times": ["r²SCAN relaxation in our DFT code, 15 runs (264 to 265 atoms): 40 to 452 s each on 16 vCPUs (AMD EPYC, Intel Xeon, Intel Xeon 6975P-C).", "search of the defect's forms with the learned potential PET-MAD, 2 runs (264 atoms): 252 to 439 s each on 16 vCPUs (AMD EPYC, Intel Xeon).", "r²SCAN single point with a search for lower states in our DFT code, 4 runs (264 to 265 atoms): 83 to 138 s each on 16 vCPUs (AMD EPYC, Intel Xeon 6975P-C).", "r²SCAN rough single points on the proposed forms in our DFT code, 4 runs (264 atoms): 89 to 195 s each on 16 vCPUs (Intel Xeon).", "relaxations with a learned potential, and not DFT, 6 runs (264 atoms): 6 to 16 s each on one shared H100.", "HSE06 relaxation in our DFT code, 5 runs (264 to 265 atoms): 171 to 853 s each on 16 vCPUs (AMD EPYC, Intel Xeon).", "HSE06 single point with a search for lower states in our DFT code (265 atoms): 29 s on one H200.", "HSE06 single point with a search for lower states in our DFT code, 6 runs (264 atoms): 551 to 2,066 s each on 32 vCPUs (AMD EPYC, AMD EPYC 9755, Intel Xeon).", "HISS single point with a search for lower states in our DFT code, 3 runs (264 atoms): 433 to 2,186 s each on 32 vCPUs (AMD EPYC, Intel Xeon).", "HISS single point with a search for lower states in our DFT code (265 atoms): 60 s on one H100.", "TASK single point with a search for lower states in our DFT code, 4 runs (264 to 265 atoms): 78 to 312 s each on 16 vCPUs (AMD EPYC, Intel Xeon).", "HSE06 relaxation in our DFT code, 2 runs (529 to 530 atoms): 26 to 54 s each on one H100.", "HSE06 relaxation in our DFT code, 2 runs (529 atoms): 613 to 996 s each on 32 vCPUs (AMD EPYC, AMD EPYC 9755)."]}